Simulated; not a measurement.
{"material": "amorphous Ta₂O₅", "defect": "Ag in place of Ta", "method": "These results are calculated by density functional theory, in the hybrid HSE06 unless a key names another functional. The film is modelled by 6 periodic cells, with no surface, which were chosen from 8 for a low energy and a wide gap. First the learned potential PET-MAD-S 1.6 quenched them from the melt at about 70 K/ps, with springs to keep hot anions from pairing. r²SCAN then aged each by keeping whichever of over 100 local disturbances lowered it, and r²SCAN+rVV10 relaxed it to zero stress. Plain r²SCAN then relaxed its atoms once more. Each site is a random Ta atom of a cell. The film only relaxes about the defect, and isn't melted or annealed with it, so an impurity that was there during growth may be bonded otherwise. Our plane-wave PAW DFT code relaxed each charge at fixed volume and spin, first in r²SCAN (500 eV) from distorted starts and from the neighbouring charges' structures, and then in HSE06 (450 eV) from the best of those, at Γ. Spin–orbit coupling and zero-point motion are left out. Charged cells have Kumagai and Oba's correction, and vertical levels that of Gake et al., both in our own code, with the film's dielectric constants from perturbation theory in r²SCAN, at Γ in one to three of its cells.", "known_error": "In our tests, mostly on vacancies, H and main-group guests in oxides and nitrides, a site's thermodynamic level in HSE06 moved by 0.05 eV in VASP at the same structures (root mean square), by 0.2 in a cell four times as large, and by 0.2 with 60% more starts, which moved a mean of six sites by 0.1. Most hardly moved, and a few by 1 eV or more. Those starts moved HSE06's vertical levels by 0.4 eV, and formation energies in both HSE06 and r²SCAN by 0.2, apart from two sites in Si₃N₄. Where we compared them, HSE06's gaps of such cells lay from about 1.5 eV under measured ones (SiO₂ and AlN) to about 1 over (Nb₂O₅), so whether a level near an edge is in a real film's gap isn't settled.", "check_against_measurements": "In HSE06, eleven vertical levels in amorphous oxides were 0.9 eV from measured absorption, photoemission and detrapping energies (root mean square), which misses our bar of 0.6, though an absorption also has the attraction that these leave out. The error in a change was 1.2 eV, against 2.1 for predicting none. HSE06's thermodynamic levels in two silicate glasses failed against redox potentials in melts: under 80% of pairs were in order, and changes were worse than predicting none. A melt compensates each charge and these cells don't, and the errors follow the defect's charge, by about 1 eV for each unit.", "definitions": "A level is the Fermi level at which two relaxed charges are equal in energy, whatever barrier lies between them. A vertical level keeps the atoms of its first charge, and has no attraction between electron and hole. Each method's edges are its own highest filled and lowest empty levels of the same cell with nothing added. They can be tail states, and they and the film's own traps can lie on the miscoordinated atoms that a fast quench leaves. U is the level at which a charge gains an electron less that at which it loses one. It is given only at sites where every carrier is on or beside the defect, and the spin on the Ag changes in both steps with no bond between anions made or broken, so its mean needn't be the difference of the mean levels. A carrier counts as spread if under about half of it lies in a sphere of 15 atoms' volume. So small a cell can't hold a shallow, hydrogen-like state. A state with no unpaired electron is spin-restricted. Each method has its own state of each charge, which is the lowest that it found, except that one with a spread carrier has to be 0.7 eV lower to count, and one with a carrier trapped elsewhere 0.5 eV. Charges that weren't tried can be lower, as the film itself can trap further carriers. A bond is any contact within 0.45 Å of the covalent radii's sum that no third atom bridges at over 80°. Formation energies have the Fermi level at the method's own valence edge, and exchange atoms with fcc Ag and bcc Ta. They leave out what the glass itself gained, where undoing the defect shows a gain. If the Ag held all the change, its formal valence would be the charge plus 5. An atom's spin or share is that in its Voronoi cell.", "charges_tried": ["0", "−1", "−2", "−3", "−4"], "site": "3 of 6", "place_angstrom": [3.47, 0.06, 2.2], "bonds_of_the_Ta_that_was_there_in_r2scan": "O at 1.87, O at 1.91, O at 1.96, O at 2.00, O at 2.04, O at 2.29 Å", "the_host_cells_atoms_by_number_of_bonds_in_r2scan": {"O": {"2": 53, "3": 22}, "Ta": {"5": 11, "6": 16, "7": 3}}, "structure_before_relaxing_made_from_the_r2scan_host": {"lattice_angstrom": [[11.624, -0.407, 0.183], [-0.397, 11.579, -0.076], [0.184, -0.077, 10.814]], "positions_angstrom": {"O1": [2.91, 5.74, 5.23], "O2": [9.47, 3.87, 9.41], "O3": [9.46, 6.57, 5.04], "O4": [4.05, 11.35, 11.11], "O5": [1.87, 8.79, 4.01], "O6": [4.8, 4.68, 3.79], "O7": [8.58, 9.22, 6.25], "O8": [9.9, 10.97, 2.96], "O9": [0.18, 5.49, 5.6], "O10": [2.19, 9.93, 1.69], "O11": [-0.23, 8.32, 6.18], "O12": [9.39, 3.57, 1.46], "O13": [-0.16, 4.14, 3.32], "O14": [2.23, 11.22, 5.72], "O15": [3.24, 1.93, 1.43], "O16": [4.48, 6.99, 6.96], "O17": [4.44, 8.81, 9.88], "O18": [5.48, 8.97, 5.09], "O19": [1.56, 3.87, 1.14], "O20": [4.92, 6.21, 9.63], "O21": [5.24, 0.93, 8.6], "O22": [9.74, 9.31, 0.92], "O23": [8.48, 1.84, 3.33], "O24": [10.16, 2.31, 7.24], "O25": [7.59, 8.34, 3.46], "O26": [4.18, 1.59, 3.75], "O27": [10.09, -0.37, 7.92], "O28": [4.41, 3.44, 9.27], "O29": [1.49, 6.33, 2.96], "O30": [11.2, 1.51, 1.53], "O31": [-0.09, 6.08, 8.19], "O32": [5.13, 4.33, 6.66], "O33": [-0.27, 8.4, 2.58], "O34": [5.94, 2.55, 2.35], "O35": [7.23, 10.84, 2.43], "O36": [6.73, 3.68, 8.77], "O37": [1.76, 13.21, -1.05], "O38": [2.32, 7.27, 9.05], "O39": [6.88, 7.98, 7.79], "O40": [6.9, 8.16, 10.64], "O41": [7.65, 4.67, 3.51], "O42": [7.25, 4.02, 0.59], "O43": [9.58, 0.05, 10.85], "O44": [4.47, 10.83, 3.06], "O45": [11.07, 4.9, 0.4], "O46": [9.02, 6.4, 2.07], "O47": [0.69, 7.58, 11.17], "O48": [9.08, 4.74, 6.98], "O49": [2.39, 8.75, 6.8], "O50": [6.99, 10.84, 4.9], "O51": [8.37, 1.56, 9.04], "O52": [4.29, 4.05, 0.85], "O53": [3.9, 2.04, 6.41], "O54": [9.53, 7.35, 7.84], "O55": [-0.35, 10.74, 5.89], "O56": [5.95, 5.96, 11.87], "O57": [0.88, 0.93, 7.91], "O58": [3.18, -1.08, 8.9], "O59": [7.08, 11.04, 7.51], "O60": [3.07, 7.34, 1.13], "O61": [5.25, 8.53, 2.11], "O62": [0.72, -0.31, 0.19], "O63": [7.61, 5.75, 9.79], "O64": [0.04, 9.92, 8.49], "O65": [0.96, 2.04, 5.49], "O66": [4.92, 9.73, 7.63], "O67": [6.52, 6.42, 5.03], "O68": [2.02, 0.41, 3.39], "O69": [6.92, -0.78, 10.13], "O70": [1.96, 4.55, 9.61], "O71": [7.03, 2.34, 6.74], "O72": [9.84, 0.5, 5.37], "O73": [8.9, 9.35, 9.11], "O74": [9.72, 6.78, 10.38], "O75": [2.49, 3.43, 3.85], "Ta76": [10.29, 7.63, 1.27], "Ta77": [10.3, 11.22, 1.13], "Ta78": [0.98, 6.12, 9.67], "Ta79": [8.75, 0.09, 3.91], "Ta80": [5.81, 4.73, 10.26], "Ta81": [4.82, 5.68, 5.52], "Ta82": [10.14, 9.24, 7.38], "Ta83": [10.43, 6.03, 6.7], "Ta84": [1.26, 9.54, 5.57], "Ta85": [11.37, 3.35, 1.74], "Ta86": [1.44, 5.05, 4.26], "Ta87": [9.15, 4.9, 10.83], "Ta88": [5.32, 2.56, 7.62], "Ta89": [5.12, -0.74, 9.55], "Ta90": [1.64, 8.18, 2.1], "Ta91": [2.95, 3.08, 10.59], "Ta92": [7.98, 7.63, 9.27], "Ta93": [4.91, 7.6, 0.51], "Ta94": [6.03, 9.7, 3.36], "Ta95": [8.53, -0.27, 9.2], "Ta96": [7.65, 3.27, 2.39], "Ta97": [1.54, -0.26, 9.19], "Ta98": [6.67, 9.5, 6.53], "Ta99": [4.18, 3.25, 2.73], "Ta100": [2.67, 1.37, 5.02], "Ta101": [11.16, 0.83, 6.7], "Ta102": [8.04, 6.6, 3.88], "Ta103": [8.47, 3.08, 7.84], "Ta104": [3.69, 8.22, 8.07], "Ag105": [3.47, 0.06, 2.2]}}, "gap_in_hse06_ev": 4.79, "gap_in_r2scan_ev": 3.71, "levels": [{"charges": "0/−1", "above_valence_edge_in_hse06_ev": 2.52, "below_conduction_edge_in_hse06_ev": 2.28, "above_valence_edge_in_r2scan_ev": 1.73, "notes_on_hse06": ["Here a carrier lies mainly on the film's atoms beyond the defect's first neighbours at charge 0, in a trap that the film has anyway or that the defect made."]}, {"charges": "−1/−2", "above_valence_edge_in_hse06_ev": 2.7, "below_conduction_edge_in_hse06_ev": 2.09, "above_valence_edge_in_r2scan_ev": 1.13, "notes_on_hse06": ["Here neither charge is the lowest anywhere in the gap.", "Here the spin changes on the atoms beside the Ag, and hardly on the Ag itself."]}, {"charges": "−2/−3", "above_valence_edge_in_hse06_ev": 1.61, "below_conduction_edge_in_hse06_ev": 3.18, "above_valence_edge_in_r2scan_ev": 1.17}, {"charges": "−3/−4", "above_valence_edge_in_hse06_ev": 2.46, "below_conduction_edge_in_hse06_ev": 2.33, "above_valence_edge_in_r2scan_ev": 1.86}, {"charges": "−1/−3", "above_valence_edge_in_hse06_ev": 2.16, "below_conduction_edge_in_hse06_ev": 2.64, "above_valence_edge_in_r2scan_ev": 1.15}, {"charges": "0/−3", "above_valence_edge_in_hse06_ev": 2.28, "below_conduction_edge_in_hse06_ev": 2.52, "above_valence_edge_in_r2scan_ev": 1.34, "notes_on_hse06": ["Here a carrier lies mainly on the film's atoms beyond the defect's first neighbours at charge 0, in a trap that the film has anyway or that the defect made."]}], "vertical_levels": [{"from_charge": "−1", "to_charge": "−2", "above_valence_edge_in_hse06_ev": 4.52, "below_conduction_edge_in_hse06_ev": 0.27}, {"from_charge": "−2", "to_charge": "−1", "above_valence_edge_in_hse06_ev": 1.19, "below_conduction_edge_in_hse06_ev": 3.6}, {"from_charge": "−3", "to_charge": "−2", "above_valence_edge_in_hse06_ev": 0.64, "below_conduction_edge_in_hse06_ev": 4.15}, {"from_charge": "−3", "to_charge": "−4", "above_valence_edge_in_hse06_ev": 3.62, "below_conduction_edge_in_hse06_ev": 1.17}, {"from_charge": "−4", "to_charge": "−3", "above_valence_edge_in_hse06_ev": 1.1, "below_conduction_edge_in_hse06_ev": 3.69}], "states_in_hse06": [{"charge": "0", "unpaired_electrons": 2, "carriers": "some trapped elsewhere in the film", "lowest_of_the_charges_tried_at_fermi_levels": "below 2.28 eV", "formation_energy_in_r2scan_ev": 11.41, "bonds_of_the_added_Ag": "O at 2.19, O at 2.20, O at 2.42 Å", "new_bonds_between_anions": ["O4–O44 at 1.19 Å"], "atoms_with_most_spin": [{"atom": "O4", "spin": 1.01, "from_the_added_atom_angstrom": 2.6, "bonds": "O at 1.19 Å"}, {"atom": "O44", "spin": 0.91, "from_the_added_atom_angstrom": 3.3, "bonds": "O at 1.19, Ta at 2.51 Å"}], "other_minima": [{"uncorrected_energy_over_this_in_hse06_ev": 1.15, "unpaired_electrons": 0, "carriers": "on or beside the defect"}], "unpaired_electrons_tried_in_either_method": [0, 2, 4], "starts": {"HSE06": 5, "r²SCAN": 35}, "largest_force_ev_per_angstrom": 0.014, "relaxed_positions_of_atoms_that_moved_over_0.15_angstrom": {"O1": [2.87, 5.64, 5.02], "O3": [9.35, 6.41, 5.1], "O4": [4.57, 11.28, 12.92], "O5": [1.76, 8.66, 4.1], "O6": [4.8, 4.49, 3.68], "O8": [10.07, 10.41, 3.05], "O9": [0.14, 5.6, 5.41], "O10": [0.71, 9.99, 1.75], "O12": [9.21, 3.33, 1.26], "O13": [-0.26, 4.18, 3.12], "O14": [2.05, 11.25, 6.89], "O15": [3.07, 2.01, 1.29], "O16": [4.5, 6.83, 6.79], "O17": [4.59, 8.89, 9.69], "O18": [5.82, 9.01, 4.96], "O19": [0.83, 3.15, 0.49], "O20": [4.79, 6.42, 9.59], "O21": [5.45, 1.07, 8.72], "O22": [9.98, 8.95, 0.81], "O23": [8.41, 1.72, 3.15], "O25": [7.91, 8.09, 3.23], "O26": [3.76, 1.73, 4.06], "O28": [4.35, 3.68, 9.22], "O29": [1.57, 6.35, 2.6], "O30": [10.84, 1.04, 2.18], "O32": [5.14, 4.23, 6.49], "O33": [-0.48, 7.83, 2.71], "O34": [5.81, 2.33, 2.33], "O35": [7.56, 10.75, 2.27], "O36": [6.72, 3.71, 8.92], "O37": [2.09, 13.37, -1.47], "O41": [7.68, 4.36, 3.64], "O42": [7.03, 4.16, 0.72], "O43": [9.87, -0.27, 10.92], "O44": [4.89, 11.23, 3.17], "O45": [10.84, 5.21, 0.45], "O46": [8.89, 6.02, 1.98], "O50": [7.45, 10.79, 4.75], "O51": [8.49, 1.51, 9.14], "O53": [3.98, 1.92, 6.73], "O56": [5.64, 6.15, 11.87], "O57": [0.64, 1.19, 8.14], "O58": [3.57, -0.71, 9.35], "O59": [6.88, 10.88, 7.75], "O60": [3.09, 8.15, 1.28], "O61": [5.42, 8.87, 2.03], "O62": [0.83, 0.06, -0.08], "O63": [7.43, 5.79, 9.81], "O64": [0.17, 10.02, 8.46], "O65": [1.12, 1.94, 5.62], "O66": [4.83, 9.65, 7.36], "O67": [6.42, 6.37, 4.75], "O68": [2.44, -0.52, 4.57], "O69": [6.92, -0.65, 10.27], "O70": [2.05, 4.8, 9.95], "O71": [7.09, 2.42, 6.86], "O72": [10.17, 0.75, 5.12], "O74": [9.48, 6.78, 10.35], "O75": [2.28, 3.73, 3.24], "Ta76": [10.39, 7.16, 1.25], "Ta77": [10.66, 10.65, 1.23], "Ta79": [9.17, 0.06, 3.73], "Ta80": [5.63, 4.87, 10.29], "Ta81": [4.76, 5.53, 5.31], "Ta82": [10.25, 9.25, 7.51], "Ta84": [1.34, 9.67, 5.73], "Ta85": [11.01, 2.85, 1.78], "Ta86": [1.35, 5.18, 3.96], "Ta87": [8.93, 4.92, 10.87], "Ta88": [5.4, 2.71, 7.77], "Ta89": [5.48, -0.79, 8.99], "Ta90": [1.46, 8.34, 2.28], "Ta93": [4.86, 7.88, 0.5], "Ta94": [6.68, 9.46, 3.27], "Ta95": [8.66, -0.29, 9.48], "Ta96": [7.48, 3.1, 2.35], "Ta97": [1.79, -0.06, 9.0], "Ta98": [6.88, 9.46, 6.48], "Ta99": [4.01, 3.04, 2.72], "Ta100": [2.75, 1.08, 5.59], "Ta102": [8.07, 6.27, 3.84], "Ta104": [3.81, 7.99, 8.03], "Ag105": [2.21, 0.26, 2.29]}}, {"charge": "−1", "unpaired_electrons": 1, "carriers": "on or beside the defect", "formation_energy_in_r2scan_ev": 13.14, "correction_included_in_hse06_ev": 0.12, "bonds_of_the_added_Ag": "O at 2.23, O at 2.27, O at 2.38 Å", "new_bonds_between_anions": ["O4–O44 at 1.29 Å"], "atoms_with_most_spin": [{"atom": "O4", "spin": 0.49, "from_the_added_atom_angstrom": 2.4, "bonds": "O at 1.29, Ag at 2.38, Ta at 2.45 Å"}, {"atom": "O44", "spin": 0.46, "from_the_added_atom_angstrom": 3.0, "bonds": "O at 1.29, Ta at 2.16 Å"}], "other_minima": [{"uncorrected_energy_over_this_in_hse06_ev": -0.22, "unpaired_electrons": 1, "carriers": "some trapped elsewhere in the film"}, {"uncorrected_energy_over_this_in_hse06_ev": 1.35, "unpaired_electrons": 1}, {"uncorrected_energy_over_this_in_hse06_ev": 2.11, "unpaired_electrons": 1}], "unpaired_electrons_tried_in_either_method": [1, 3], "starts": {"HSE06": 6, "r²SCAN": 35}, "largest_force_ev_per_angstrom": 0.028, "relaxed_positions_of_atoms_that_moved_over_0.15_angstrom": {"O1": [2.84, 5.53, 5.0], "O2": [9.36, 3.93, 9.52], "O3": [9.32, 6.4, 5.14], "O4": [4.8, 10.44, 12.28], "O5": [1.68, 8.57, 4.23], "O6": [4.77, 4.45, 3.59], "O8": [10.36, 10.68, 3.12], "O9": [0.12, 5.6, 5.4], "O10": [0.7, 9.98, 1.8], "O12": [9.03, 3.37, 1.27], "O13": [-0.31, 4.24, 3.05], "O14": [2.05, 11.25, 6.97], "O15": [3.05, 1.96, 1.19], "O16": [4.46, 6.96, 6.51], "O17": [4.63, 8.81, 9.77], "O18": [5.88, 9.26, 4.99], "O19": [0.81, 3.13, 0.43], "O20": [4.78, 6.19, 8.98], "O21": [5.43, 1.04, 8.7], "O22": [9.97, 8.99, 0.91], "O23": [8.27, 1.82, 3.21], "O25": [8.09, 8.24, 3.44], "O26": [3.64, 1.65, 3.91], "O27": [9.91, -0.37, 7.82], "O28": [4.31, 3.58, 9.1], "O29": [1.58, 6.36, 2.59], "O30": [10.62, 1.23, 2.03], "O32": [5.12, 4.23, 6.46], "O33": [-0.53, 7.8, 2.75], "O34": [5.73, 2.31, 2.24], "O35": [7.92, 10.74, 2.22], "O37": [2.08, 13.33, -1.57], "O40": [6.95, 8.29, 10.71], "O41": [7.61, 4.47, 3.62], "O42": [6.88, 4.3, 0.74], "O43": [9.9, -0.26, 10.84], "O44": [5.25, 10.9, 2.52], "O45": [10.77, 5.08, 0.56], "O46": [8.8, 6.12, 1.98], "O48": [9.17, 4.72, 7.09], "O49": [2.5, 8.64, 6.93], "O50": [7.62, 10.97, 4.69], "O51": [8.47, 1.53, 9.16], "O52": [4.12, 4.08, 0.68], "O53": [4.19, 1.76, 6.53], "O56": [5.25, 6.31, 11.48], "O57": [0.57, 1.15, 8.21], "O58": [3.57, -0.73, 9.48], "O59": [6.86, 10.9, 7.76], "O60": [3.08, 8.32, 1.48], "O61": [5.73, 8.4, 2.4], "O62": [0.85, 0.05, -0.02], "O63": [7.35, 5.82, 9.79], "O65": [1.22, 1.87, 5.71], "O66": [4.81, 9.59, 7.45], "O67": [6.38, 6.43, 4.71], "O68": [2.57, -0.68, 4.65], "O69": [6.92, -0.65, 10.27], "O70": [2.03, 4.78, 9.9], "O71": [7.14, 2.41, 6.83], "O72": [10.3, 0.97, 5.08], "O74": [9.47, 6.77, 10.37], "O75": [2.23, 3.72, 3.14], "Ta76": [10.35, 7.19, 1.28], "Ta77": [10.64, 10.73, 1.25], "Ta79": [9.31, 0.29, 3.68], "Ta80": [5.51, 4.89, 10.09], "Ta81": [4.74, 5.49, 5.23], "Ta82": [10.21, 9.24, 7.52], "Ta84": [1.37, 9.61, 5.86], "Ta85": [10.95, 3.06, 1.64], "Ta86": [1.32, 5.17, 3.92], "Ta87": [8.82, 4.94, 10.9], "Ta88": [5.43, 2.66, 7.69], "Ta89": [5.44, -0.81, 9.05], "Ta90": [1.41, 8.37, 2.4], "Ta91": [2.83, 3.04, 10.5], "Ta93": [4.88, 8.18, 0.77], "Ta94": [6.84, 9.67, 3.31], "Ta95": [8.65, -0.27, 9.46], "Ta96": [7.35, 3.19, 2.36], "Ta97": [1.77, -0.09, 9.03], "Ta98": [6.85, 9.43, 6.57], "Ta99": [3.94, 2.99, 2.62], "Ta100": [2.82, 0.97, 5.53], "Ta102": [8.05, 6.39, 3.87], "Ta104": [3.96, 7.83, 8.05], "Ag105": [2.83, -0.18, 1.89]}}, {"charge": "−2", "unpaired_electrons": 0, "carriers": "on or beside the defect", "formation_energy_in_r2scan_ev": 14.27, "correction_included_in_hse06_ev": 0.35, "bonds_of_the_added_Ag": "O at 2.31, O at 2.31, O at 2.33 Å", "new_bonds_between_anions": ["O4–O44 at 1.40 Å"], "other_minima": [{"uncorrected_energy_over_this_in_hse06_ev": 0.06, "unpaired_electrons": 0}, {"uncorrected_energy_over_this_in_hse06_ev": 0.48, "unpaired_electrons": 2}, {"uncorrected_energy_over_this_in_hse06_ev": 2.1, "unpaired_electrons": 2, "carriers": "some trapped elsewhere in the film"}], "unpaired_electrons_tried_in_either_method": [0, 2], "starts": {"HSE06": 4, "r²SCAN": 28}, "largest_force_ev_per_angstrom": 0.017, "relaxed_positions_of_atoms_that_moved_over_0.15_angstrom": {"O1": [2.83, 5.5, 5.06], "O2": [9.36, 3.95, 9.51], "O3": [9.31, 6.4, 5.12], "O4": [4.88, 10.26, 12.12], "O5": [1.69, 8.55, 4.25], "O6": [4.74, 4.44, 3.62], "O8": [10.65, 10.87, 3.17], "O9": [0.1, 5.58, 5.42], "O10": [0.74, 9.92, 1.79], "O12": [9.01, 3.39, 1.25], "O13": [-0.33, 4.26, 3.06], "O14": [2.05, 11.24, 7.0], "O15": [3.05, 1.94, 1.22], "O16": [4.47, 6.98, 6.49], "O17": [4.65, 8.77, 9.77], "O18": [6.0, 9.34, 4.92], "O19": [0.83, 3.15, 0.48], "O20": [4.75, 6.16, 8.95], "O21": [5.43, 1.01, 8.73], "O22": [10.01, 8.93, 0.91], "O23": [8.3, 1.86, 3.2], "O25": [8.13, 8.26, 3.42], "O26": [3.67, 1.62, 3.94], "O27": [9.92, -0.36, 7.79], "O28": [4.32, 3.55, 9.14], "O29": [1.58, 6.31, 2.63], "O30": [10.57, 1.31, 1.99], "O32": [5.12, 4.22, 6.49], "O33": [-0.52, 7.75, 2.76], "O34": [5.71, 2.32, 2.25], "O35": [8.39, 10.66, 2.18], "O37": [2.08, 13.29, -1.53], "O40": [6.99, 8.31, 10.72], "O41": [7.58, 4.5, 3.6], "O42": [6.86, 4.3, 0.73], "O43": [9.94, -0.24, 10.79], "O44": [5.63, 10.81, 2.24], "O45": [10.77, 5.06, 0.56], "O46": [8.79, 6.11, 1.96], "O49": [2.5, 8.63, 6.94], "O50": [7.67, 11.11, 4.52], "O52": [4.08, 4.09, 0.71], "O53": [4.21, 1.74, 6.56], "O56": [5.27, 6.33, 11.44], "O57": [0.57, 1.13, 8.25], "O58": [3.56, -0.76, 9.51], "O59": [6.84, 10.88, 7.74], "O60": [3.09, 8.22, 1.52], "O61": [5.83, 8.34, 2.44], "O62": [0.79, 0.01, 0.0], "O63": [7.34, 5.84, 9.79], "O65": [1.26, 1.87, 5.75], "O66": [4.8, 9.58, 7.47], "O67": [6.37, 6.44, 4.73], "O68": [2.61, -0.7, 4.68], "O69": [6.98, -0.65, 10.25], "O70": [2.0, 4.73, 9.83], "O71": [7.14, 2.39, 6.84], "O72": [10.36, 1.06, 5.1], "O74": [9.48, 6.76, 10.37], "O75": [2.2, 3.66, 3.21], "Ta76": [10.38, 7.14, 1.29], "Ta77": [10.59, 10.69, 1.31], "Ta79": [9.45, 0.4, 3.64], "Ta80": [5.49, 4.91, 10.12], "Ta81": [4.74, 5.48, 5.26], "Ta84": [1.37, 9.6, 5.88], "Ta85": [10.94, 3.12, 1.62], "Ta86": [1.32, 5.13, 3.96], "Ta87": [8.79, 4.95, 10.9], "Ta88": [5.44, 2.64, 7.73], "Ta89": [5.46, -0.85, 9.1], "Ta90": [1.42, 8.33, 2.42], "Ta93": [4.91, 8.25, 0.85], "Ta94": [6.95, 9.8, 3.2], "Ta95": [8.69, -0.26, 9.44], "Ta96": [7.34, 3.2, 2.36], "Ta97": [1.77, -0.11, 9.08], "Ta98": [6.81, 9.39, 6.58], "Ta99": [3.92, 2.95, 2.65], "Ta100": [2.84, 0.95, 5.57], "Ta102": [8.03, 6.44, 3.85], "Ta104": [3.97, 7.81, 8.07], "Ag105": [3.02, -0.32, 1.8]}}, {"charge": "−3", "unpaired_electrons": 1, "carriers": "on or beside the defect", "lowest_of_the_charges_tried_at_fermi_levels": "above 2.28 eV and below 2.46 eV", "formation_energy_in_r2scan_ev": 15.44, "correction_included_in_hse06_ev": 0.49, "bonds_of_the_added_Ag": "O at 2.07, O at 2.13, O at 2.14, O at 2.19 Å", "atoms_with_most_spin": [{"atom": "Ag105", "spin": 0.51}, {"atom": "O10", "spin": 0.12, "from_the_added_atom_angstrom": 2.1, "bonds": "Ta at 1.92, Ag at 2.14, Ta at 2.23 Å"}, {"atom": "O4", "spin": 0.12, "from_the_added_atom_angstrom": 2.1, "bonds": "Ta at 1.82, Ag at 2.07 Å"}, {"atom": "O62", "spin": 0.11, "from_the_added_atom_angstrom": 2.2, "bonds": "Ta at 1.94, Ta at 2.06, Ag at 2.19 Å"}], "other_minima": [{"uncorrected_energy_over_this_in_hse06_ev": 3.07, "unpaired_electrons": 1, "carriers": "some trapped elsewhere in the film"}], "unpaired_electrons_tried_in_either_method": [1], "starts": {"HSE06": 2, "r²SCAN": 21}, "largest_force_ev_per_angstrom": 0.016, "relaxed_positions_of_atoms_that_moved_over_0.15_angstrom": {"O1": [2.86, 5.43, 4.98], "O3": [9.33, 6.43, 5.13], "O4": [4.1, 10.83, 13.09], "O5": [1.55, 8.56, 4.05], "O6": [4.84, 4.53, 3.52], "O7": [8.64, 9.04, 6.26], "O8": [9.55, 10.56, 2.79], "O9": [0.14, 5.59, 5.39], "O10": [0.68, 10.14, 1.8], "O12": [9.22, 3.24, 1.25], "O13": [-0.21, 4.16, 3.06], "O14": [2.13, 11.19, 6.92], "O15": [3.34, 1.92, 1.02], "O16": [4.46, 6.85, 6.58], "O17": [4.67, 8.82, 9.8], "O18": [5.76, 9.13, 4.94], "O19": [1.03, 3.06, 0.38], "O20": [4.91, 6.26, 9.1], "O21": [5.47, 1.03, 8.64], "O22": [10.0, 9.24, 0.63], "O24": [10.19, 2.27, 7.1], "O25": [8.16, 8.01, 3.01], "O26": [3.54, 1.88, 3.82], "O27": [9.92, -0.41, 7.79], "O28": [4.4, 3.64, 9.03], "O29": [1.41, 6.44, 2.67], "O30": [11.02, 1.2, 1.97], "O32": [5.29, 4.22, 6.37], "O33": [-0.67, 8.0, 2.48], "O34": [5.88, 2.35, 2.32], "O35": [6.74, 11.19, 2.82], "O37": [2.1, 13.37, -1.69], "O40": [7.05, 8.25, 10.79], "O41": [7.64, 4.37, 3.74], "O42": [7.1, 4.21, 0.72], "O43": [9.89, -0.08, 10.82], "O44": [4.42, 11.43, 4.92], "O45": [10.99, 4.75, 0.36], "O46": [8.87, 5.85, 2.07], "O47": [0.89, 7.51, 11.14], "O49": [2.54, 8.62, 6.74], "O50": [7.44, 11.08, 5.31], "O52": [4.29, 4.07, 0.61], "O53": [4.02, 1.97, 6.63], "O54": [9.56, 7.34, 8.0], "O56": [5.5, 6.24, 11.64], "O57": [0.53, 1.12, 8.14], "O58": [3.6, -0.69, 9.49], "O59": [6.85, 10.83, 7.85], "O60": [3.07, 8.27, 1.36], "O61": [5.46, 8.74, 2.38], "O62": [0.95, 0.12, -0.08], "O65": [1.3, 1.72, 5.61], "O66": [4.82, 9.59, 7.45], "O67": [6.37, 6.48, 4.69], "O68": [2.2, -0.62, 4.56], "O69": [6.94, -0.61, 10.31], "O70": [2.18, 4.85, 9.96], "O71": [7.19, 2.38, 6.77], "O72": [10.24, 0.69, 4.99], "O74": [9.56, 6.8, 10.67], "O75": [2.35, 3.93, 2.8], "Ta76": [9.48, 7.77, 1.66], "Ta77": [10.63, 10.96, 1.15], "Ta78": [0.98, 6.22, 9.8], "Ta80": [5.69, 4.9, 10.07], "Ta81": [4.77, 5.49, 5.22], "Ta82": [10.18, 9.26, 7.52], "Ta85": [11.15, 3.05, 1.57], "Ta86": [1.34, 5.14, 3.88], "Ta88": [5.47, 2.64, 7.65], "Ta89": [5.47, -0.83, 9.07], "Ta90": [1.33, 8.36, 2.09], "Ta91": [2.96, 3.05, 10.38], "Ta93": [4.99, 8.09, 0.74], "Ta94": [5.21, 10.41, 3.45], "Ta95": [8.64, -0.26, 9.38], "Ta96": [7.53, 3.16, 2.37], "Ta97": [1.82, -0.08, 8.79], "Ta98": [6.84, 9.55, 6.39], "Ta99": [4.05, 3.11, 2.51], "Ta100": [3.18, 0.8, 5.35], "Ta101": [11.33, 0.77, 6.58], "Ta102": [8.04, 6.29, 3.89], "Ta103": [8.65, 3.06, 7.83], "Ta104": [3.92, 7.85, 8.03], "Ag105": [2.62, -0.06, 1.32]}}, {"charge": "−4", "unpaired_electrons": 0, "carriers": "on or beside the defect", "lowest_of_the_charges_tried_at_fermi_levels": "above 2.46 eV", "formation_energy_in_r2scan_ev": 17.3, "correction_included_in_hse06_ev": 1.05, "bonds_of_the_added_Ag": "O at 2.16, O at 2.21, O at 2.26 Å", "unpaired_electrons_tried_in_either_method": [0, 2], "starts": {"HSE06": 1, "r²SCAN": 19}, "largest_force_ev_per_angstrom": 0.013, "relaxed_positions_of_atoms_that_moved_over_0.15_angstrom": {"O1": [2.83, 5.43, 4.98], "O3": [9.34, 6.4, 5.12], "O4": [4.4, 10.74, 13.19], "O5": [1.49, 8.58, 4.03], "O6": [4.82, 4.57, 3.49], "O8": [9.66, 10.54, 2.85], "O9": [0.13, 5.59, 5.38], "O10": [0.55, 10.12, 1.77], "O12": [9.22, 3.23, 1.22], "O13": [-0.24, 4.18, 3.03], "O14": [2.12, 11.16, 6.87], "O15": [3.24, 1.99, 1.07], "O16": [4.43, 6.82, 6.58], "O17": [4.69, 8.83, 9.83], "O18": [5.69, 8.97, 5.03], "O19": [0.97, 3.07, 0.3], "O20": [4.89, 6.25, 9.06], "O21": [5.48, 1.03, 8.66], "O22": [9.91, 9.25, 0.64], "O23": [8.47, 1.75, 3.18], "O24": [10.21, 2.3, 7.1], "O25": [8.17, 8.0, 3.06], "O26": [3.61, 1.89, 3.86], "O27": [9.93, -0.4, 7.82], "O28": [4.38, 3.63, 9.02], "O29": [1.42, 6.45, 2.65], "O30": [11.04, 1.19, 1.96], "O32": [5.24, 4.19, 6.34], "O33": [-0.7, 7.94, 2.43], "O34": [5.87, 2.34, 2.31], "O35": [6.93, 11.04, 2.59], "O37": [2.11, 13.35, -1.67], "O38": [2.35, 7.27, 8.9], "O40": [7.07, 8.26, 10.82], "O41": [7.65, 4.33, 3.72], "O42": [7.08, 4.2, 0.7], "O43": [9.84, -0.07, 10.85], "O44": [4.49, 11.41, 4.96], "O45": [10.97, 4.78, 0.35], "O46": [8.8, 5.85, 2.04], "O47": [0.91, 7.53, 11.12], "O49": [2.53, 8.6, 6.72], "O50": [7.2, 10.95, 5.08], "O52": [4.31, 4.08, 0.6], "O53": [3.99, 1.95, 6.66], "O56": [5.45, 6.28, 11.59], "O57": [0.57, 1.13, 8.09], "O58": [3.6, -0.71, 9.43], "O59": [6.84, 10.83, 7.81], "O60": [3.08, 8.33, 1.41], "O61": [5.58, 8.63, 2.47], "O62": [0.83, 0.04, -0.23], "O64": [0.17, 9.98, 8.38], "O65": [1.27, 1.7, 5.53], "O66": [4.81, 9.55, 7.47], "O67": [6.39, 6.42, 4.73], "O68": [2.24, -0.64, 4.52], "O69": [6.95, -0.63, 10.29], "O70": [2.2, 4.89, 10.02], "O71": [7.18, 2.38, 6.77], "O72": [10.07, 0.65, 5.1], "O74": [9.55, 6.81, 10.65], "O75": [2.32, 3.92, 2.82], "Ta76": [9.44, 7.77, 1.66], "Ta77": [10.68, 10.93, 1.15], "Ta78": [0.97, 6.22, 9.82], "Ta80": [5.66, 4.9, 10.05], "Ta81": [4.75, 5.47, 5.21], "Ta82": [10.18, 9.27, 7.52], "Ta85": [11.14, 3.04, 1.55], "Ta86": [1.32, 5.16, 3.86], "Ta88": [5.46, 2.63, 7.66], "Ta89": [5.48, -0.85, 9.07], "Ta90": [1.3, 8.4, 2.1], "Ta91": [2.95, 3.05, 10.41], "Ta93": [4.98, 8.14, 0.81], "Ta94": [5.48, 10.34, 3.53], "Ta95": [8.66, -0.25, 9.39], "Ta96": [7.52, 3.13, 2.34], "Ta97": [1.83, -0.07, 8.82], "Ta98": [6.81, 9.48, 6.42], "Ta99": [4.03, 3.1, 2.52], "Ta100": [3.28, 0.72, 5.37], "Ta101": [11.35, 0.78, 6.55], "Ta102": [8.04, 6.26, 3.89], "Ta103": [8.66, 3.06, 7.81], "Ta104": [3.91, 7.83, 8.04], "Ag105": [2.68, -0.08, 1.8]}}]}